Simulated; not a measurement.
{"formula": "C18H12Br2", "space_group": "P2_1/c", "property": "spin–orbit splittings at the band edges", "method": {"name": "r²SCAN with spin–orbit coupling", "program": "dft", "known_error": "In our tests on 11 semiconductors with no atom heavier than tellurium, r²SCAN's split-off energies were typically 5% under the measured ones (in Carrier and Wei, arXiv:cond-mat/0403409), while its gaps are usually too narrow, and its spin splittings have had only one test against measurement (Sakano et al., arXiv:1205.3005)."}, "notes": ["The bands, and so the gap, were made self-consistent with spin–orbit coupling, with no atom moved.", "The crystal has an inversion, which with time reversal keeps every level twofold, so no band's spins are split.", "Coordinates of k are in the reciprocal axes of the conventional cell."], "caution": "The crystal's structure or ground state is in some doubt; see the notes after the results.", "values": {"r²SCAN_gap_without_the_coupling_eV": 1.52, "r²SCAN_gap_with_the_coupling_eV": 1.52, "valence_top_at": "near k = (0.46, 0, −0.71)", "conduction_bottom_at": "near k = (0.48, 0, −0.6)", "valence_spin_splitting_meV": 0, "valence_spin_splitting_coefficient_α_eV_Å": 0, "conduction_spin_splitting_meV": 0, "conduction_spin_splitting_coefficient_α_eV_Å": 0}, "structure": {"cell": {"a": 5.23, "b": 17.212, "c": 8.787, "beta": 121.05}, "sites": [["C", "4e", 0.0034, 0.0012, 0.084], ["C", "4e", 0.1938, 0.5553, 0.4232], ["C", "4e", 0.2212, 0.5558, 0.701], ["C", "4e", 0.2569, 0.58, 0.2845], ["C", "4e", 0.3207, 0.5807, 0.8723], ["C", "4e", 0.3392, 0.5896, 0.602], ["C", "4e", 0.351, 0.171, 0.6521], ["C", "4e", 0.4443, 0.1469, 0.8248], ["C", "4e", 0.4631, 0.1393, 0.5532], ["H", "4e", 0.1336, 0.5451, 0.1647], ["H", "4e", 0.1948, 0.6411, 0.2491], ["H", "4e", 0.2337, 0.5561, 0.9499], ["H", "4e", 0.3513, 0.1728, 0.8982], ["H", "4e", 0.386, 0.16, 0.4199], ["H", "4e", 0.4955, 0.5761, 0.3322], ["Br", "4e", 0.0625, 0.248, 0.051]], "relaxed_in": "r²SCAN+rVV10", "starting_structure": "a measured one from the Crystallography Open Database"}, "ground_state": {"method": "r²SCAN+rVV10", "program": "dft", "energy_above_hull_meV_per_atom": 167, "magnetic_order": "none"}, "notes_on_the_results": {"notes": ["Without the coupling, neither edge is a threefold level that lies clear of the other bands, so no split-off energy is given.", "The remaining notes are on the crystal's structure and ground state.", "In our tests on crystals of molecules, so narrow a gap in r²SCAN+rVV10 was typically 25 to 40% narrower than HSE06's, which may itself be too narrow."]}, "run_times": {"this_property": ["r²SCAN single point, 2 runs (64 atoms): 14 s (18 k-points) and 23 s (72 k-points) on 16 vCPUs (Intel Xeon).", "r²SCAN single point with band energies, 3 runs (64 atoms, 18 k-points): from 14 s (bands at 10 k-points) to 23 s (bands at 46 k-points) on 16 vCPUs (Intel Xeon), summing to 52 s.", "r²SCAN+SOC single point with band energies (64 atoms, 18 k-points, with a search for the band edges over many further k-points): 37 s on 16 vCPUs (Intel Xeon).", "Together these used 34 vCPU-minutes."]}}